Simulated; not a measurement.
{"formula": "K2InPuCl6", "space_group": "P2_1/c", "property": "refractive index and optical absorption", "method": {"name": "r²SCAN+rVV10 by independent particles, moved to HSE06's gap, without excitons, local fields, phonons or spin–orbit coupling", "program": "dft", "known_error": "We have no test on magnets, and in our tests on 54 other crystals with direct gaps over 1.2 eV, it missed the refractive index measured below the gap by 3% on average."}, "notes": ["Spin–orbit coupling, which is left out, splits a partly filled f shell, and may change the gap and this spectrum markedly.", "The onsets share the error of HSE06's gap. We have no test on such magnets, and in our tests on four magnetic dioxides of actinides HSE06 missed the measured gap by 0.3 eV on average.", "Coordinates of k are in the reciprocal axes of the conventional cell.", "The remaining notes are on the crystal's structure and ground state.", "A partly filled 5f shell has several states in r²SCAN, and a calculation can end in one that is up to 0.1 eV per atom above the lowest, with another gap and another ranking of the magnetic orders.", "r²SCAN puts the filled 5f levels of plutonium too high and the empty ones too low, so the real gap may be much wider than r²SCAN's, as it was by 1.5 to 2 eV in our tests of three dioxides.", "With spin–orbit coupling a gap in r²SCAN+rVV10 is usually too narrow, so it needn't be nearer the real one than the gap without.", "r²SCAN+rVV10 can choose the wrong magnetic order, or give one to a crystal that really has none."], "caution": "Some of these results are doubtful; see the notes after them.", "structure": {"cell": {"a": 7.347, "b": 8.091, "c": 12.214, "beta": 121.65}, "sites": [["K", "4e", 0.2004, 0.088, 0.7393], ["In", "2a", 0, 0, 0], ["Pu", "2d", 0.5, 0, 0.5], ["Cl", "4e", 0.1431, 0.1685, 0.4454], ["Cl", "4e", 0.2565, 0.7179, 0.4148], ["Cl", "4e", 0.4182, 0.0733, 0.2619]], "relaxed_in": "r²SCAN+rVV10", "starting_structure": "a calculated one from the Alexandria database"}, "values": {"refractive_index_at_long_wavelengths": 1.72, "electronic_permittivity": 2.96, "refractive_index_at_589_nm": 1.75, "refractive_index_at_589_nm_by_polarisation": {"nearly perpendicular to the ab plane": 1.74, "at 6° from a": 1.76, "along b": 1.76}, "birefringence_at_long_wavelengths": 0.017, "birefringence_at_589_nm": 0.019, "abbe_number": 31, "onset_of_direct_absorption_at_1_per_μm_eV": 3.45, "onset_above_band_gap_eV": 0.34, "onset_of_direct_absorption_at_10_per_μm_eV": 5.53, "direct_absorption_at_589_nm_per_μm": 0, "efficiency_of_an_ideal_solar_cell_0.5_μm_thick_by_direct_absorption_percent": 0.8}, "ground_state": {"method": "r²SCAN+rVV10", "program": "dft", "energy_above_hull_meV_per_atom": 64, "magnetic_order": "ferromagnetic", "kind_of_order_is_decided_in_this_method": false}, "notes_on_the_results": {"notes": ["Every transition is moved up by 2.06 eV, which makes the least direct gap 3.19 eV, as in HSE06. The band gap in HSE06 is 3.11 eV, and without phonons nothing is absorbed between the two.", "The transition across r²SCAN+rVV10's least direct gap, at the zone-boundary point k = (0.5, 0.5, −0.5), is forbidden or nearly so: its Kane energy 2|p|²/m is under 0.01 eV. No transition at that point up to 3.0 eV higher has a mean Kane energy of 1 eV.", "The polarisations' onsets lie close together: their spread, from where one reaches 1 per μm to where all do, is 0.04 eV.", "Up to 10 eV, the mean ε₂, smoothed by 0.1 eV, has peaks of 0.41 at 4.5 eV, 3.2 at 6.7 eV, 1.4 at 7.7 eV and 3.9 at 8.8 eV.", "Sunlight (AM1.5G) offers 1.3 mA/cm² above the band gap of 3.11 eV, of which a film 500 nm thick on a mirror, with no reflection at its front, absorbs 0.3 by direct transitions. With only the radiative loss of a perfect absorber with that gap, a film's efficiency would be 0.8%. That is as uncertain as the absorption near the edge.", "The shift exceeds the gap that it corrects, so the strength of the absorption near the edge is uncertain. Where that absorption is strong, the index is uncertain too, even at long wavelengths. In a magnet one shift for all transitions is crude, and those within an ion's own shell, which colour many such crystals, are missing. With Pu, spin–orbit coupling could lower the edge by anything from almost nothing to about 1.2 eV, and no value from this spectrum is corrected for that. If p, d or f levels of Pu form a band edge, spin–orbit coupling mixes them, which can brighten a weak or forbidden transition, though not one that parity forbids. r²SCAN+rVV10 misplaces the f levels of Pu, so the transitions from or to them are unreliable.", "The remaining notes are on the crystal's structure and ground state.", "The ground state's moments on plutonium are the spins alone, without the orbital moments that spin–orbit coupling brings. The real moments on plutonium, and their order, may be quite different, or they may vanish.", "The magnetic order is undecided, since the lowest states are too close to rank with confidence. The spins lie 7.3 Å or more apart and hardly couple, so they would be paramagnetic at all but the lowest temperatures."]}, "run_times": {"this_property": ["HSE06 single point with band energies (20 atoms, 12 k-points, bands at 7 k-points, spin-polarised): 15 min on 16 vCPUs (Intel Xeon).", "HSE06 single point with band energies (20 atoms, 12 k-points, bands at 7 k-points, spin-polarised): 10 min on 32 vCPUs (Intel Xeon).", "PBEsol+U single point, 2 runs (20 atoms, 4 k-points, spin-polarised): 32 to 68 s each on 4 vCPUs (Intel Xeon).", "PBEsol+U search for the lowest filling of the orbitals (20 atoms, 4 k-points, spin-polarised, light settings): 2.8 min on 4 vCPUs (Intel Xeon).", "r²SCAN+rVV10 single point with independent-particle optics, 2 runs (20 atoms, 72 k-points, spin-polarised): 4.5 min (1 k-point for the optics, 56 empty bands) and 54 min (132 empty bands, k·p interpolation between the k-points) on 16 vCPUs (Intel Xeon).", "Together these used 26 vCPU-hours."]}}